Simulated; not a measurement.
{"formula": "Ni3C", "space_group": "R-3c", "property": "phonon spectrum", "method": {"name": "harmonic phonons by finite displacements in r²SCAN", "program": "The DFT code for the forces and phonopy 4.13 for the interpolation, with our own scripts for the force constants and sums", "known_error": "In our tests on crystals that r²SCAN makes metals without moments, the entropy at 298 K was typically 2% from the measured one and at worst 13% too low (13 crystals), the highest optical frequency at Γ, without any longitudinal shift, typically 4% and at worst 14% (14), and the zone's boundary wasn't tested."}, "notes": ["The force constants are from frozen waves at 8 distinct wavevectors, on a superlattice that is at least 13 Å across.", "The electrons are smeared by 0.15 eV, which weakens any anomaly that comes from the Fermi surface.", "The sums over the modes are given whether or not the crystal survives to each temperature, and leave out anharmonicity, thermal expansion and the electrons' part.", "The k-points can move a metal's low modes far: in our tests a denser mesh raised one by half in one metal, and made a large imaginary one real in another.", "An instability that the Fermi surface causes between the calculated wavevectors could be missed, as could a weak one to a uniform strain.", "The Debye temperature is that of a Debye spectrum with the same mean frequency, and can lie far from the usual one, which rests on the sound waves.", "The dispersion's lines are in the reciprocal axes of the conventional cell, and run from Γ up to the wave that doubles the primitive cell. A point with * is interpolated, which is least sure for the lowest branches, and can make a real mode imaginary.", "Wavevectors q are in the reciprocal axes of the conventional cell."], "values": {"has_imaginary_modes": false, "highest_frequency_cm-1": 700, "optical_frequencies_at_gamma_cm-1": [135, 135, 142, 142, 165, 200, 205, 221, 221, 225, 225, 232, 249, 249, 351, 586, 614, 614, 674, 687, 687], "frequencies_at_zone_boundary_cm-1": {"q = (0, 1/2, 1)": [101, 104, 104, 125, 148, 156, 157, 162, 180, 189, 192, 194, 198, 222, 243, 244, 295, 333, 599, 599, 607, 676, 696, 700], "q = (1/2, 0, 1/2)": [107, 107, 124, 124, 141, 141, 167, 167, 177, 177, 206, 206, 226, 226, 240, 240, 307, 307, 633, 633, 651, 651, 659, 659], "q = (0, 0, 3/2)": [111, 111, 111, 111, 164, 164, 174, 174, 174, 174, 193, 193, 246, 246, 246, 246, 291, 291, 636, 636, 651, 651, 651, 651]}, "dispersion_cm-1": {"(ζ, 0, 0)": {"ζ = 0": [0, 0, 0, 135, 135, 141, 141, 165, 200, 205, 221, 221, 225, 225, 232, 249, 249, 351, 586, 614, 614, 674, 687, 687], "ζ = 3/8*": [83, 88, 125, 129, 131, 151, 164, 170, 174, 179, 206, 206, 212, 228, 241, 242, 284, 333, 608, 622, 641, 655, 671, 680], "ζ = 3/4": [92, 95, 124, 131, 134, 147, 161, 162, 178, 179, 203, 216, 217, 236, 240, 245, 286, 320, 602, 638, 642, 649, 657, 689], "ζ = 9/8*": [84, 86, 122, 134, 135, 148, 157, 176, 183, 190, 191, 210, 233, 233, 243, 250, 272, 324, 610, 620, 642, 653, 667, 680], "ζ = 3/2": [101, 104, 104, 125, 148, 156, 157, 162, 180, 189, 192, 194, 198, 222, 243, 244, 295, 333, 599, 599, 607, 676, 696, 700]}, "(ζ, ζ, 0)": {"ζ = 0": [0, 0, 0, 135, 135, 141, 141, 165, 200, 205, 221, 221, 225, 225, 232, 249, 249, 351, 586, 614, 614, 674, 687, 687], "ζ = 1/6*": [57, 78, 123, 128, 131, 142, 152, 174, 181, 188, 189, 207, 228, 232, 239, 242, 273, 340, 598, 623, 638, 656, 669, 687], "ζ = 1/4": [82, 101, 127, 136, 137, 142, 163, 170, 181, 186, 198, 200, 218, 231, 237, 241, 293, 327, 601, 636, 640, 650, 662, 691], "ζ = 1/3*": [99, 110, 127, 132, 146, 148, 154, 176, 179, 181, 190, 196, 229, 230, 237, 239, 311, 312, 602, 618, 629, 658, 681, 695], "ζ = 1/2": [101, 104, 104, 125, 148, 156, 157, 162, 180, 189, 192, 194, 198, 222, 243, 244, 295, 333, 599, 599, 607, 676, 696, 700]}, "(0, 0, ζ)": {"ζ = 0": [0, 0, 0, 135, 135, 141, 141, 165, 200, 205, 221, 221, 225, 225, 232, 249, 249, 351, 586, 614, 614, 674, 687, 687], "ζ = 3/8*": [35, 35, 59, 136, 136, 141, 141, 169, 195, 207, 213, 213, 231, 231, 235, 250, 250, 346, 591, 617, 617, 671, 684, 684], "ζ = 3/4*": [66, 66, 109, 133, 133, 147, 147, 176, 186, 202, 202, 207, 237, 237, 246, 251, 251, 334, 603, 625, 625, 663, 676, 676], "ζ = 9/8*": [92, 92, 124, 124, 145, 159, 159, 175, 184, 189, 189, 202, 242, 242, 250, 250, 266, 315, 620, 637, 637, 651, 664, 664], "ζ = 3/2": [111, 111, 111, 111, 164, 164, 174, 174, 174, 174, 193, 193, 246, 246, 246, 246, 291, 291, 636, 636, 651, 651, 651, 651]}}, "density_of_states": {"bin_width_cm-1": 40, "percent_of_modes": [0, 2, 8, 18, 17, 16, 6, 5, 3, 0, 0, 0, 0, 0, 1, 11, 8, 5]}, "mean_frequency_cm-1": 301, "mean_frequency_by_element_cm-1": {"Ni": 200, "C": 605}, "debye_temperature_of_the_mean_frequency_K": 578, "widest_gap_cm-1": 235, "branch_groups": [{"branches": 18, "range_cm-1": [0, 351], "kinetic_energy_percent": {"Ni": 97}}, {"branches": 6, "range_cm-1": [586, 700], "kinetic_energy_percent": {"C": 91}}], "zero_point_energy_meV_per_atom": 56.0, "vibrational_free_energy_meV_per_atom": {"50 K": 56, "100 K": 54, "200 K": 42, "298 K": 22, "600 K": -79, "1000 K": -269}, "vibrational_entropy_J_per_K_mol_atoms": {"50 K": 1.4, "100 K": 6.4, "200 K": 16.2, "298 K": 23.7, "600 K": 39.2, "1000 K": 51.5}, "isochoric_heat_capacity_J_per_K_mol_atoms": {"50 K": 3.8, "100 K": 10.8, "200 K": 17.3, "298 K": 20.3, "600 K": 23.5, "1000 K": 24.4}, "isochoric_specific_heat_at_298_K_J_per_g_K": 0.432, "mean_on_site_force_constant_N_per_m": {"Ni": 172, "C": 273}, "rms_displacement_along_one_axis_at_298_K_Å": {"Ni": 0.075, "C": 0.072}, "rms_displacement_along_one_axis_at_0_K_Å": {"Ni": 0.042, "C": 0.053}, "rms_displacement_by_axis_at_298_K_Å": {"Ni": {"c": 0.077, "perpendicular to c": 0.075}, "C": {"c": 0.071, "perpendicular to c": 0.073}}}, "measured": ["Measured on Ni3C (hexagonal, R-3c): standard entropy 106 J/(mol K) (298 K).", "Measured on Ni3C (hexagonal, R-3c): standard entropy 106 J/(mol K), or 26.5 J/(K·mol of atoms) (298 K)."], "structure": {"cell": {"a": 4.552, "c": 12.815}, "sites": [["Ni", "18e", 0.3274, 0, 0.25], ["C", "6b", 0, 0, 0]], "relaxed_in": "r²SCAN", "starting_structure": "a calculated one from the Materials Project"}, "ground_state": {"method": "r²SCAN", "program": "dft", "energy_above_hull_meV_per_atom": 76, "magnetic_order": "none"}, "notes_on_the_results": {"notes": ["The zone's boundary is listed only where a wave doubles the cell. The softest mode there has 94% of its kinetic energy on Ni, and moves the atoms mostly perpendicular to c. Ni moves furthest."]}, "run_times": {"this_property": ["r²SCAN single point (8 atoms, 1,600 k-points): 22 s on 4 vCPUs (Intel Xeon).", "r²SCAN single point, 47 runs: from 23 s (8 atoms, 1,600 k-points) to 4.1 min (32 atoms, 400 k-points) on 16 vCPUs (AMD EPYC), summing to 89 min.", "phonopy, phonon spectrum and thermal properties from given force constants (8 atoms): 3 s on 4 vCPUs (AMD EPYC).", "phonopy, phonon density of states from given force constants (8 atoms): 2 s on 4 vCPUs (AMD EPYC).", "phonopy, phonon dispersion from given force constants (8 atoms): 2 s on 4 vCPUs (AMD EPYC).", "Together these used 24 vCPU-hours."]}}